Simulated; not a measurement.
{"formula": "SrRuIrAs2", "space_group": "I-4m2", "property": "orbital make-up of the electronic states", "method": {"name": "r²SCAN, with Löwdin's projections of the states", "program": "our DFT code", "known_error": "In our tests on 61 crystals, our DFT code and VASP agreed within 0.05 eV on a centre and 1 point on a share nine times in ten, but another choice of orbitals often changes a share by 10 to 60% of itself, and typically moves a centre by 0.1 eV, or by 0.3 for an early metal's d and 0.7 for a metal's p."}, "notes": ["Our DFT code projects the states on free atoms' orbitals, made orthogonal by Löwdin's method, and our own script averages over energy, so counts and shares are approximate.", "A shell's centre is the mean energy of the middle 80% of its filled states, over all its element's atoms, and its marks are the means around their 10% and 90% points. Its count includes its share of the bonds, so a formally empty shell has one too.", "Energies are from the Fermi level, and states are counted down to −12 eV, or −17 for As 4s and As 4p. A shell may have gaps between its marks, so its centre is a mean and needn't be a level. Weight in a distant band can pull a mark far out, and the centre too.", "Densities of states are of both spins, and are converged to about 5%, except beside narrow peaks and in dips. Those at the Fermi level are averaged over about 0.1 eV, so beside a steep edge they take in its tail.", "The rest of the states lies in shells that aren't named, such as most elements' outer s, or in no orbital, as between the atoms. Most metals' empty p shells aren't projected on, so their neighbours' counts and shares take in part of that weight.", "The empty d shell of Sr is projected on for the shares, and not for the counts.", "The d shell of Sr is wide enough to take in part of the neighbours' states, so its weight at the Fermi level can be too high.", "These states are calculated without spin–orbit coupling, which would split Ir 5d."], "structure": {"cell": {"a": 4.109, "c": 11.952}, "sites": [["Sr", "2a", 0, 0, 0], ["Ru", "2c", 0, 0.5, 0.25], ["Ir", "2d", 0, 0.5, 0.75], ["As", "4e", 0, 0, 0.3592]], "relaxed_in": "r²SCAN", "starting_structure": "a calculated one from the Open Quantum Materials Database"}, "values": {"filled_shells": {"Ru 4d": {"electrons_per_atom": 7.4, "centre_eV": -2.71, "lower_mark_eV": -5.4, "upper_mark_eV": -1.0}, "Ir 5d": {"electrons_per_atom": 8.0, "centre_eV": -3.49, "lower_mark_eV": -5.8, "upper_mark_eV": -1.4}, "As 4s": {"electrons_per_atom": 1.7, "centre_eV": -12.16, "lower_mark_eV": -13.1, "upper_mark_eV": -6.2}, "As 4p": {"electrons_per_atom": 3.7, "centre_eV": -4.64, "lower_mark_eV": -6.5, "upper_mark_eV": -1.6}}, "states_at_the_fermi_level_per_eV_per_atom": 0.36, "mean_states_per_eV_per_atom_in_ranges_from_the_fermi_level": {"−1.5 to 0 eV": 0.51, "−0.3 to 0 eV": 0.3, "0 to 0.3 eV": 0.38, "0 to 1.5 eV": 0.64}, "shares_at_the_fermi_level_percent": {"Ru 4d": 25, "Sr 4d": 24, "As 4p": 22, "Ir 5d": 15, "As 4s": 2, "the rest": 13}, "states_at_the_fermi_level_per_eV_per_atom_of_its_element": {"Sr 4d": 0.43, "Ru 4d": 0.44, "Ir 5d": 0.27, "As 4s": 0.016, "As 4p": 0.2}}, "ground_state": {"method": "r²SCAN", "program": "our DFT code", "energy_above_hull_meV_per_atom": 0, "magnetic_order": "none"}, "notes_on_the_results": {"notes": ["Within 1.5 eV of the Fermi level the density of states, per eV and atom and averaged over about 0.1 eV, is highest (1.35) at +1.05 eV. It stays above half of that from +0.88 to +1.48 eV. Within 1.5 eV of the Fermi level it is lowest (0.28) at −0.25 eV."]}, "run_times": {"this_property": ["Our DFT code, r²SCAN single point with density of states, 2 runs (5 atoms, 9×9×9 k-mesh, 17×17×17 k-mesh for the density of states): 62 to 72 s each on 4 vCPUs (AMD EPYC).", "Of these, the runs added for the analysis of the shells (methods run: r²SCAN) used 4.8 vCPU-minutes.", "Of these, the runs added for the analysis of the Fermi level (methods run: r²SCAN) used 4.1 vCPU-minutes.", "A calculation may also rest on runs that weren't added for it."]}}